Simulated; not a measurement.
{"formula": "SrAg7F12", "space_group": "Cm", "property": "magnetic ground state among collinear orders", "method": {"name": "r²SCAN", "program": "dft", "known_error": "On oxides and halides that come out as metals without a U in our tests, it told rightly whether a magnet has a net moment or is an antiferromagnet in 25 of 44, and gave moments to 32 of 38 that have no magnetic order. Its competing phases and elements may have used any of our builds. Put on one zero, their energies agreed within 0.13 meV per atom in nine of ten, but about one magnetic run in fifty ended in another state."}, "notes": ["The moments are spins alone, and a site's is that within a sphere whose radius is about 0.4 of its atom's shortest bond.", "A label such as Ag2 counts that element's sites, in the structure's order.", "Without a U, r²SCAN can turn an insulating oxide or halide with moments into a metal.", "r²SCAN can give a metal moments that are too large, or that the real one lacks, and can choose the wrong order."], "caution": "Some of these results are doubtful; see the notes after them.", "structure": {"cell": {"a": 11.342, "b": 8.696, "c": 8.218, "beta": 131.95}, "sites": [["Ag", "2a", 0, 0, 0], ["Ag", "2a", 0.0107, 0, 0.4388], ["Ag", "2a", 0.4519, 0, 0.9593], ["Ag", "4b", 0.2536, 0.2503, 0.0053], ["Ag", "4b", 0.2614, 0.2579, 0.5104], ["Sr", "2a", 0.4834, 0, 0.4771], ["F", "2a", 0.206, 0, 0.3538], ["F", "2a", 0.244, 0, 0.0458], ["F", "2a", 0.7707, 0, 0.6652], ["F", "2a", 0.7948, 0, 0.0317], ["F", "4b", 0.0308, 0.3388, 0.2504], ["F", "4b", 0.1899, 0.1941, 0.6904], ["F", "4b", 0.3473, 0.2757, 0.3433], ["F", "4b", 0.4866, 0.1606, 0.7579]], "relaxed_in": "r²SCAN", "starting_structure": "a calculated one from the Alexandria database"}, "values": {"magnetic_order": "antiferromagnetic", "kind_of_order_is_decided_in_this_method": false, "net_moment_μB_per_formula_unit": 0.0, "site_moments_μB": {"Ag2": [0.05, -0.05], "Ag3": [0.06, -0.06], "Ag4": [0.28, -0.28], "Ag5": [0.48, -0.48], "F4": [0.1, -0.1], "F2": [0.09, -0.09], "F7": [0.11, -0.11], "F8": [0.1, -0.1], "F5": [0.09, -0.09]}, "list_of_orders_from_another_structure_or_filling": [{"order": "parallel spins", "energy_meV_per_magnetic_atom": 0}, {"order": "the ground state's order (spins opposed in 1/3 of the Ag–Ag pairs at 4.22 Å and half at 5.97 Å)", "energy_meV_per_magnetic_atom": 10.4}, {"order": "spins opposed in 1/3 of the Ag–Ag pairs at 4.22 Å and 2/3 at 5.97 Å", "energy_meV_per_magnetic_atom": 17.2}, {"order": "no moments", "energy_meV_per_magnetic_atom": 18.8}]}, "ground_state": {"method": "r²SCAN", "program": "dft", "energy_above_hull_meV_per_atom": 45}, "notes_on_the_results": {"notes": ["By their coarse meshes of k-points, the list's energies can be several meV off.", "The runs in the list of orders had another structure, spin state or filling of the orbitals than the ground state, so their energies don't measure the coupling of its spins.", "The crystal's relaxation began in space group Im-3 with 20 atoms in the primitive cell, and didn't keep that symmetry.", "The magnetic order is undecided, since the lowest states are too close to rank with confidence. One of them has a net moment of 3.0 μB per formula unit, and the values are for another. Spins are parallel out to 4.09 Å, and opposed in all of the Ag4–Ag5 pairs at 4.13 Å and in none at 4.17 Å. The pairs that F bridges at over 140° are Ag–F–Ag at 4.35 Å (158 to 161°), all parallel.", "This is the lowest state found from ten collinear starts. The list's distances and energies, per magnetic atom, are from rougher runs with fewer k-points, on the structure to which parallel spins first relaxed. With the two compared states relaxed and with the full k-points, this state lies 0.2 meV per magnetic atom below parallel spins. The atoms that count as magnetic here are 4/7 of the Ag.", "This order ends lower than in the list, after a relaxation that strains the crystal by up to 5.4% and shifts atoms by up to 0.60 Å.", "Parallel spins gain 33 meV per magnetic atom by a distortion that changes the crystal's symmetry, to which an opposed order led, and the comparison allows for that."]}}